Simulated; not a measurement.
{"formula": "ZnGeO3", "space_group": "R-3", "property": "refractive index and optical absorption", "method": {"name": "r²SCAN by independent particles, moved to HSE06's gap, without excitons, local fields, phonons or spin–orbit coupling", "program": "dft", "known_error": "In our tests on 54 crystals with direct gaps over 1.2 eV, it missed the refractive index measured below the gap by 3% on average, while Abbe numbers were about a quarter too high, and absorption near the edge was often only half the measured."}, "notes": ["The remaining notes are on the crystal's structure and ground state.", "The gap in r²SCAN is typically 20 to 30% too narrow, by our tests."], "caution": "The crystal's structure or ground state is in some doubt; see the notes after the results.", "values": {"refractive_index_at_long_wavelengths": 1.92, "electronic_permittivity": 3.67, "refractive_index_at_589_nm": 1.94, "refractive_index_at_589_nm_by_polarisation": {"across c": 1.95, "along c": 1.93}, "birefringence_at_long_wavelengths": 0.023, "birefringence_at_589_nm": 0.023, "abbe_number": 48, "onset_of_direct_absorption_at_1_per_μm_eV": 4.79, "onset_above_band_gap_eV": 0.36, "onset_of_direct_absorption_at_10_per_μm_eV": 5.61, "direct_absorption_at_589_nm_per_μm": 0, "efficiency_of_an_ideal_solar_cell_0.5_μm_thick_by_direct_absorption_percent": 0.0}, "structure": {"cell": {"a": 4.966, "c": 13.853}, "sites": [["Zn", "6c", 0, 0, 0.1326], ["Ge", "6c", 0, 0, 0.3437], ["O", "18f", 0.015, 0.3766, 0.9237]], "relaxed_in": "r²SCAN", "starting_structure": "a calculated one from the Materials Project"}, "ground_state": {"method": "r²SCAN", "program": "dft", "energy_above_hull_meV_per_atom": 16, "magnetic_order": "none"}, "notes_on_the_results": {"notes": ["Every transition is moved up by 1.25 eV, which makes the least direct gap 4.61 eV, as in HSE06. The band gap in HSE06 is 4.42 eV, and without phonons nothing is absorbed between the two.", "The transition across r²SCAN's least direct gap, at Γ, is forbidden or nearly so: its Kane energy 2|p|²/m is under 0.01 eV. The first transition at that point whose mean Kane energy is 1 eV or more lies 0.20 eV higher.", "The polarisations' onsets lie close together: their spread, from where one reaches 1 per μm to where all do, is 0.01 eV.", "Up to 12 eV, the mean ε₂, smoothed, has peaks of 3.0 at 8.5 eV, 3.6 at 9.4 eV and 4.7 at 10.9 eV.", "The onsets share the error of HSE06's gap. In our tests on crystals other than halides to which it gave 4 to 6 eV, HSE06 missed 14 measured band gaps by 0.4 eV on average, nearly always too narrow, and 28 edges of absorption by as much, either way.", "The remaining notes are on the crystal's structure and ground state.", "Learned potentials relaxed some other structures of this formula and put them higher, and DFT didn't calculate them, so one may still be lower."]}, "run_times": {"this_property": ["HSE06 single point with band energies (10 atoms, 4×4×4 k-mesh, bands at 1 k-point): 17 s on 16 vCPUs (Intel Xeon).", "r²SCAN single point with independent-particle optics, 2 runs (10 atoms, 196 k-points): 18 s (1 k-point for the optics, 15 empty bands) and 3.0 min (25 empty bands) on 4 vCPUs (AMD EPYC).", "Together these used 18 vCPU-minutes."]}}